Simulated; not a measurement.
{"formula": "MnS", "space_group": "P4/nmm", "property": "the elastic constants, and the bulk, shear and Young's moduli", "method": {"name": "small strains, starting from the crystal as relaxed in rev-vdW-DF2", "program": "VASP 6.6.1", "run_in": "rev-vdW-DF2", "as_run": ["VASP strained the relaxed crystal, in rev-vdW-DF2."], "by_quantity": ["bulk modulus: rev-vdW-DF2, Hill's mean"], "in_general": "The cell is strained slightly along each independent direction, its atoms are relaxed, and the elastic constants are read from the stresses, in the ground state's own method and magnetic order. The moduli are Hill's means for a dense polycrystal at 0 K. They say how a perfect crystal gives at first, and nothing of when it yields or breaks. Our DFT code, VASP or ABINIT gives the forces and stresses, and our own scripts fit the constants to them. Outside our DFT code they also relax the atoms, and they correct VASP's stress for its cutoff.", "caveats": ["The ground state's runs didn't search the filling of the open d or f shell, so a state of lower energy, perhaps with a gap, may have been missed."]}, "notes": ["VASP strained the relaxed crystal, in rev-vdW-DF2."], "caution": "Some of these results are doubtful; see the notes after them.", "structure": {"origin_choice": 2, "cell": {"a": 3.359, "c": 5.774}, "sites": [["Mn", "2c", 0.25, 0.25, 0.1433], ["S", "2c", 0.25, 0.25, 0.7461]], "relaxed_in": "rev-vdW-DF2", "starting_structure": "a measured one from the Crystallography Open Database"}, "values": {"bulk_modulus_in_GPa": 37, "shear_modulus_in_GPa": 26, "Young's_modulus_in_GPa": 64}, "notes_on_the_results": {"notes": ["Elastic constants in GPa (atoms relaxed under strains of about 2%, x along a and y in the plane of a and b): C₁₁ = 119, C₁₂ = 20.9, C₁₃ = 15.4, C₃₃ = 38.7, C₄₄ = 13.8, C₆₆ = 53.1.", "A polycrystal, by Hill's mean: bulk modulus 37.0 GPa, shear modulus 26.2 GPa, Young's modulus 63.5 GPa, Poisson's ratio 0.21. The crystal is so anisotropic that the mean is only a rough guide, since Reuss's and Voigt's bounds put the shear modulus between 21.2 and 31.1 GPa."]}, "run_times": {"this_calculation": ["The learned potential PET-OMat, finite-difference Hessian to precondition DFT's relaxation, 5 runs (8 atoms): 10 to 11 s each on 4 vCPUs (Intel Xeon), summing to 54 s.", "VASP, rev-vdW-DF2 relaxation in a fixed cell for the elastic constants, 5 runs (8 atoms, 2,400 k-points, spin-polarised): from 17 min (3 steps) to 2.8 h (6 steps) on 16 vCPUs (AMD EPYC), summing to 7.4 h.", "Together these used 119 vCPU-hours."]}}